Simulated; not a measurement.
{"material": "amorphous Al₀.₅Ca₀.₅O₀.₇₆N₀.₃₃ on GaN", "family": "amorphous insulators on GaN and silicon carbide", "design": {"channel": "GaN", "host": "Ca", "guest": "Al", "share": 0.5, "nitrogen": 0.3}, "what": "one cell of amorphous Al₀.₅Ca₀.₅O₀.₇₆N₀.₃₃", "formula": "Al29Ca29N19O44", "method": "Quenched from the melt with the learned potential PET-MAD, which also gave the vibrations, and relaxed with its cell in r²SCAN (our DFT code). The gap with vibrations is from one snapshot, so its difference from the gap at rest is noisy. A gap is at Γ. It passes over one filled level for every 20 anions, and up to as many empty ones that are spread over fewer than ten atoms. Our DFT code is version 0.2.0, and VASP is version 6.6.1, in our patched build r10. PET-MAD gives forces in two ways, as the gradient of its energy and by a quicker direct prediction, which needn't agree with it. This cell was quenched with the gradient, and the glasses in the method's own check against measurements with the direct forces. The optical permittivity is from r²SCAN in VASP.", "check_against_measurements": {"summary": "Barriers for holes were compared with 18 photoemission values from three groups, mostly of simple oxides on GaN. A change of insulator within one group's values was 0.63 eV off, against 1.03 eV for predicting no change, but among the metal oxides alone it was hardly better than predicting no change. Barriers for electrons failed the same check (1.6 eV off, no better than no change), and oxynitrides, the interface's own dipole and the other properties are unchecked.", "properties": {"barrier for holes": {"bar": "missed, with an error in a change of 0.63 eV, where 0.5 was allowed and predicting no change gives 1.03", "least_change_taken_as_resolved": "0.65 eV"}}, "failed": {"barrier for electrons": "an error in a change of 1.63 eV, against a bar of 0.50 and 1.60 for predicting no change"}}, "known_limit": "Against 12 measured cases on GaN and SiC, ten of this method's conduction edges were within about 0.8 eV, as often high as low. MgO's was about 3 eV too low, and that of an oxide of Al and Ti 1.5 eV too high. So a change in the barrier for electrons between insulators was no better than predicting none.", "caveats": ["By our own rule, a cell is partly crystallised if its cations' strongest Bragg peak is over half a perfect crystal's. Glassy ones have 0.15 to 0.4 of it, and some lie between.", "The hybrid's gaps of these glasses can miss those of real films by about 2 eV either way. Silica's is 9.9 eV against a measured 8.9 (Afanas'ev and Stesmans, 2000), and MgO's barriers on GaN are 2.3 eV for holes and 0.1 for electrons, against a measured 1.2 and 2.8 (Supardan and colleagues, 2019)."], "quench_ps": 13.8, "partly_crystallised": false, "density_g_cm3": 2.836, "optical_permittivity_zz": 3.367, "gap_ev": {"r2scan": 2.445, "hse06": 3.225, "dielectric_dependent_pbe0": 4.306, "dielectric_dependent_pbe0_with_vibrations": 4.106}, "cations": {"Al": {"anions_around": 3.931, "median_bond_angstrom": 1.813}, "Ca": {"anions_around": 5.448, "median_bond_angstrom": 2.411}}, "largest_force_left_ev_angstrom": 0.058, "structure_from_learned_potential": {"lattice_angstrom": [[11.978, 0.0, 0.0], [0.0, 11.978, 0.0], [0.0, 0.0, 11.978]], "sites_fractional": [["Al", 0.5501, 0.3966, 0.9172], ["Al", 0.5685, 0.882, 0.4367], ["N", 0.0466, 0.3593, 0.084], ["Al", 0.9148, 0.164, 0.9506], ["N", 0.6443, 0.0002, 0.3913], ["N", 0.9196, 0.1396, 0.0999], ["N", 0.8809, 0.087, 0.393], ["Ca", 0.815, 0.2759, 0.401], ["Ca", 0.967, 0.8922, 0.3881], ["O", 0.2475, 0.4545, 0.6216], ["Al", 0.3324, 0.1401, 0.1217], ["N", 0.2524, 0.6597, 0.382], ["Al", 0.5391, 0.4097, 0.3856], ["N", 0.1702, 0.883, 0.9662], ["N", 0.6569, 0.4991, 0.8616], ["O", 0.0413, 0.0362, 0.654], ["Al", 0.7683, 0.7614, 0.5207], ["Ca", 0.5545, 0.1242, 0.9989], ["O", 0.2191, 0.1225, 0.2171], ["Ca", 0.2383, 0.2766, 0.9322], ["O", 0.9672, 0.5258, 0.9239], ["O", 0.1411, 0.9653, 0.4574], ["Ca", 0.1651, 0.0436, 0.8114], ["O", 0.4857, 0.8464, 0.7005], ["Ca", 0.6047, 0.663, 0.7086], ["Ca", 0.1809, 0.3174, 0.2145], ["O", 0.8408, 0.0831, 0.8497], ["O", 0.4589, 0.0941, 0.1745], ["Al", 0.3178, 0.9363, 0.9883], ["O", 0.817, 0.3299, 0.2261], ["O", 0.8597, 0.8572, 0.219], ["Al", 0.0622, 0.7834, 0.9123], ["Al", 0.772, 0.0274, 0.4796], ["Ca", 0.8002, 0.0392, 0.2169], ["O", 0.0209, 0.2802, 0.3256], ["Al", 0.7452, 0.3702, 0.8393], ["O", 0.5501, 0.7371, 0.1646], ["N", 0.9423, 0.8096, 0.8218], ["Al", 0.5387, 0.8756, 0.8347], ["Ca", 0.8291, 0.651, 0.9268], ["O", 0.2066, 0.6749, 0.1386], ["O", 0.2696, 0.2404, 0.7208], ["Ca", 0.4091, 0.7143, 0.5024], ["Al", 0.4148, 0.2665, 0.7479], ["N", 0.611, 0.7454, 0.4913], ["Al", 0.6402, 0.385, 0.6105], ["O", 0.6665, 0.002, 0.0884], ["Ca", 0.9193, 0.2095, 0.705], ["O", 0.0576, 0.1621, 0.904], ["Ca", 0.7573, 0.9323, 0.9467], ["N", 0.618, 0.3007, 0.4732], ["N", 0.9727, 0.4871, 0.4684], ["Ca", 0.6911, 0.4446, 0.1637], ["Al", 0.0024, 0.3778, 0.9367], ["O", 0.417, 0.8536, 0.9179], ["Al", 0.9745, 0.7815, 0.1773], ["O", 0.6595, 0.526, 0.5707], ["O", 0.6024, 0.0036, 0.8594], ["O", 0.749, 0.6098, 0.0896], ["Al", 0.0725, 0.5479, 0.8193], ["Al", 0.1689, 0.3488, 0.6907], ["Al", 0.6616, 0.6028, 0.4442], ["Al", 0.1208, 0.9216, 0.5961], ["O", 0.0079, 0.592, 0.6946], ["Ca", 0.5879, 0.6409, 0.0023], ["Al", 0.9424, 0.2757, 0.1714], ["O", 0.4221, 0.8911, 0.4301], ["O", 0.9893, 0.739, 0.0381], ["Ca", 0.292, 0.3008, 0.4984], ["O", 0.342, 0.4908, 0.2197], ["N", 0.7657, 0.3394, 0.6892], ["O", 0.827, 0.8923, 0.5216], ["O", 0.8123, 0.7037, 0.6507], ["N", 0.4816, 0.3623, 0.6487], ["O", 0.3348, 0.2897, 0.1058], ["N", 0.1065, 0.8539, 0.2289], ["O", 0.5173, 0.336, 0.2576], ["O", 0.3289, 0.8773, 0.1334], ["O", 0.0955, 0.2934, 0.5617], ["Ca", 0.8514, 0.5114, 0.6192], ["Al", 0.9552, 0.7316, 0.6941], ["N", 0.0038, 0.6509, 0.2634], ["Ca", 0.0499, 0.128, 0.4552], ["Ca", 0.0937, 0.0558, 0.0835], ["Ca", 0.5255, 0.9188, 0.1668], ["O", 0.1489, 0.6678, 0.8585], ["O", 0.4923, 0.1498, 0.6866], ["Ca", 0.3132, 0.7621, 0.78], ["Ca", 0.6721, 0.1416, 0.7574], ["O", 0.1957, 0.4108, 0.3813], ["O", 0.5178, 0.4518, 0.0541], ["O", 0.6432, 0.2761, 0.9081], ["O", 0.4099, 0.6203, 0.6674], ["O", 0.7755, 0.0912, 0.614], ["Ca", 0.7241, 0.7229, 0.2312], ["O", 0.6234, 0.5204, 0.3316], ["Ca", 0.2632, 0.9581, 0.3168], ["Ca", 0.1269, 0.6017, 0.5438], ["Al", 0.9237, 0.5875, 0.3709], ["Al", 0.5102, 0.2304, 0.5591], ["O", 0.4236, 0.3262, 0.8796], ["N", 0.4163, 0.4771, 0.4539], ["Ca", 0.8775, 0.9563, 0.7032], ["N", 0.1068, 0.3963, 0.8186], ["Al", 0.061, 0.3753, 0.4323], ["O", 0.0448, 0.7916, 0.5884], ["Al", 0.396, 0.4862, 0.609], ["Al", 0.1479, 0.7031, 0.2799], ["Ca", 0.5357, 0.1553, 0.3307], ["Al", 0.3016, 0.5147, 0.3607], ["N", 0.3084, 0.0877, 0.9792], ["N", 0.8007, 0.659, 0.4112], ["O", 0.4106, 0.1622, 0.4762], ["O", 0.6432, 0.7742, 0.8742], ["O", 0.2424, 0.9122, 0.6788], ["Al", 0.1919, 0.8185, 0.1052], ["Ca", 0.4014, 0.9927, 0.6057], ["O", 0.8755, 0.3075, 0.899], ["Ca", 0.0548, 0.5605, 0.0922], ["Al", 0.4281, 0.3914, 0.1548], ["Ca", 0.3838, 0.6779, 0.1998]]}, "structure_after_r2scan": {"lattice_angstrom": [[11.968, 0.008, -0.091], [0.008, 11.97, 0.075], [-0.091, 0.075, 11.913]], "sites_fractional": [["Al", 0.5511, 0.3969, 0.918], ["Al", 0.5672, 0.8832, 0.4396], ["N", 0.0445, 0.3613, 0.0862], ["Al", 0.9156, 0.1643, 0.9513], ["N", 0.644, 0.9978, 0.3866], ["N", 0.9221, 0.1388, 0.1013], ["N", 0.8811, 0.0872, 0.3935], ["Ca", 0.8143, 0.2754, 0.4032], ["Ca", 0.9662, 0.8914, 0.3892], ["O", 0.2484, 0.4552, 0.6212], ["Al", 0.3334, 0.1402, 0.1202], ["N", 0.2534, 0.6602, 0.383], ["Al", 0.5384, 0.4101, 0.3845], ["N", 0.1718, 0.8833, 0.964], ["N", 0.6576, 0.4997, 0.8628], ["O", 0.0412, 0.0351, 0.6533], ["Al", 0.7666, 0.7607, 0.5212], ["Ca", 0.5519, 0.1223, 0.9961], ["O", 0.2211, 0.1218, 0.2151], ["Ca", 0.2397, 0.2752, 0.9294], ["O", 0.967, 0.5273, 0.9217], ["O", 0.1415, 0.9655, 0.458], ["Ca", 0.1646, 0.0408, 0.8138], ["O", 0.4856, 0.8451, 0.6995], ["Ca", 0.6059, 0.6603, 0.7099], ["Ca", 0.182, 0.3169, 0.2149], ["O", 0.8413, 0.0829, 0.8508], ["O", 0.4609, 0.0959, 0.1739], ["Al", 0.32, 0.9352, 0.9882], ["O", 0.8154, 0.3265, 0.2253], ["O", 0.8596, 0.8599, 0.2155], ["Al", 0.0639, 0.7829, 0.9109], ["Al", 0.7711, 0.0268, 0.4778], ["Ca", 0.7992, 0.0418, 0.2168], ["O", 0.0217, 0.2794, 0.3252], ["Al", 0.7452, 0.3705, 0.8403], ["O", 0.5506, 0.7375, 0.1642], ["N", 0.945, 0.8098, 0.8178], ["Al", 0.5402, 0.8746, 0.8341], ["Ca", 0.8269, 0.6535, 0.9219], ["O", 0.2051, 0.6752, 0.1394], ["O", 0.27, 0.2418, 0.7211], ["Ca", 0.4072, 0.7162, 0.5057], ["Al", 0.4162, 0.265, 0.7487], ["N", 0.6093, 0.745, 0.4911], ["Al", 0.6399, 0.3838, 0.6092], ["O", 0.6648, 0.0007, 0.0891], ["Ca", 0.9213, 0.2108, 0.7083], ["O", 0.0569, 0.1615, 0.9022], ["Ca", 0.7576, 0.9335, 0.9504], ["N", 0.6169, 0.2996, 0.4735], ["N", 0.9699, 0.4848, 0.467], ["Ca", 0.6912, 0.4455, 0.1635], ["Al", 0.0025, 0.3795, 0.9372], ["O", 0.4191, 0.8531, 0.918], ["Al", 0.9747, 0.7849, 0.1755], ["O", 0.6587, 0.5252, 0.5705], ["O", 0.604, 0.0022, 0.8585], ["O", 0.7523, 0.6119, 0.0903], ["Al", 0.0736, 0.5486, 0.819], ["Al", 0.1688, 0.3507, 0.6908], ["Al", 0.6598, 0.6036, 0.4436], ["Al", 0.1198, 0.9204, 0.5968], ["O", 0.0098, 0.5924, 0.692], ["Ca", 0.5879, 0.642, 0.0033], ["Al", 0.9428, 0.2748, 0.1734], ["O", 0.4212, 0.8941, 0.433], ["O", 0.9895, 0.7413, 0.0367], ["Ca", 0.2919, 0.301, 0.5018], ["O", 0.3397, 0.4897, 0.2187], ["N", 0.7652, 0.3384, 0.6905], ["O", 0.8254, 0.8915, 0.5228], ["O", 0.8115, 0.7012, 0.6521], ["N", 0.4819, 0.3599, 0.6478], ["O", 0.3332, 0.2902, 0.1037], ["N", 0.1072, 0.8562, 0.2267], ["O", 0.5164, 0.3369, 0.2564], ["O", 0.3302, 0.8759, 0.1341], ["O", 0.0948, 0.2942, 0.5628], ["Ca", 0.8517, 0.5106, 0.618], ["Al", 0.9557, 0.7315, 0.6908], ["N", 0.0029, 0.6545, 0.2655], ["Ca", 0.0504, 0.1279, 0.4575], ["Ca", 0.0938, 0.0533, 0.0864], ["Ca", 0.527, 0.9205, 0.1743], ["O", 0.151, 0.6669, 0.8601], ["O", 0.4914, 0.1478, 0.6884], ["Ca", 0.3143, 0.7597, 0.7817], ["Ca", 0.6741, 0.1419, 0.7576], ["O", 0.1947, 0.4123, 0.3817], ["O", 0.5156, 0.4543, 0.0528], ["O", 0.6445, 0.2764, 0.9103], ["O", 0.4114, 0.6181, 0.6695], ["O", 0.7717, 0.0911, 0.6118], ["Ca", 0.7258, 0.7259, 0.2306], ["O", 0.624, 0.52, 0.3308], ["Ca", 0.2631, 0.9585, 0.3182], ["Ca", 0.127, 0.6019, 0.5408], ["Al", 0.9211, 0.5881, 0.3702], ["Al", 0.5101, 0.2284, 0.5596], ["O", 0.4258, 0.3241, 0.8805], ["N", 0.4171, 0.4776, 0.4533], ["Ca", 0.8766, 0.958, 0.7043], ["N", 0.1066, 0.3968, 0.8189], ["Al", 0.0606, 0.3751, 0.4311], ["O", 0.0438, 0.7909, 0.583], ["Al", 0.3974, 0.4857, 0.6089], ["Al", 0.148, 0.7047, 0.2802], ["Ca", 0.536, 0.1572, 0.3312], ["Al", 0.301, 0.515, 0.3601], ["N", 0.3105, 0.0868, 0.9772], ["N", 0.7997, 0.66, 0.412], ["O", 0.4092, 0.1621, 0.4754], ["O", 0.6457, 0.7731, 0.8744], ["O", 0.2414, 0.9092, 0.6808], ["Al", 0.1923, 0.8187, 0.1046], ["Ca", 0.3981, 0.9923, 0.6077], ["O", 0.877, 0.3076, 0.8994], ["Ca", 0.0501, 0.5618, 0.0948], ["Al", 0.4261, 0.3924, 0.1528], ["Ca", 0.3849, 0.6765, 0.1972]]}, "run_times": ["r²SCAN and HSE06 on the channel's crystal in our DFT code (4 atoms): 11 s on 16 vCPUs (Intel Xeon).", "melt and quench of the insulator on the channel with PET-MAD, 10 runs (305 atoms): 1,135 to 1,772 s each on 16 vCPUs (AMD EPYC, Intel Xeon).", "r²SCAN relaxation of the stack in our DFT code, 10 runs (395 atoms): 508 to 1,589 s each on 16 vCPUs (AMD EPYC, Intel Xeon).", "melt, quench and vibrations of the glass with PET-MAD, on its energy's gradient, 6 runs (121 atoms): 3,616 to 4,024 s each on 4 vCPUs (AMD EPYC).", "r²SCAN relaxation of the glass in our DFT code, 6 runs (121 atoms): 118 to 326 s each on 16 vCPUs (AMD EPYC, Intel Xeon).", "levels of the glass in our DFT code, once with HSE06 and twice with dielectric-dependent PBE0, 6 runs (121 atoms): 220 to 480 s each on 16 vCPUs (AMD EPYC, Intel Xeon)."]}